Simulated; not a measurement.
{"material": "amorphous Al₆₀Zr₃₃Si₇ oxynitride with 40% N", "family": "amorphous high-κ oxides", "design": {"base": "Al", "second": "Zr", "second_percent": 33, "third": "Si", "third_percent": 7, "fourth": null, "fourth_percent": 0, "nitrogen": 40}, "nominal_atomic_percent": {"Al": 24.83, "N": 23.45, "O": 35.17, "Si": 2.9, "Zr": 13.66}, "method": "One cell of this glass, which learned potentials quenched from the melt and DFT then relaxed. One cell's values scatter about the glass's. Springs kept the hot anions from pairing. So fast a quench leaves more disorder than a real glass has, and the composition may really crystallise or unmix. VASP then calculated the cells in r²SCAN+rVV10 at one k-point, without spin. A cell counts as relaxed if no force is over 0.15 eV/Å. A learned potential proposes how the ions follow a strain or a field, and directions in which it slides are pinned. That can leave one cell's modulus a fifth too high. The moduli are Voigt's averages, an upper bound. Neighbours are counted within 1.32 times the cation's usual distance to its three nearest anions, and their means are over the cations. The mean bond length averages each kind of bond's median. The formation energy is from the elements' crystals and molecules, whose runs had their own cutoff and k-meshes, with no correction. The electrons' responses are plain r²SCAN's. The spectrum is of independent electrons on a finer mesh, with the empty bands raised by HSE06's shift. Tauc's line is fitted where α is 30,000 to 200,000 per cm, and no gap is given where it ends well below the cells' lowest transitions. The index is at 633 nm, from ε∞ in a finite field, with that spectrum's dispersion.", "check_against_measurements": {"summary": "Against measurements on dense films and bulk glasses of oxides and oxynitrides, this method's mean error, and its root-mean-square error in a change, were: density 1% low and 5% (45 cases); Young's modulus 18% low and 21% (29 cases); index 1% high and 3% (34 cases); dielectric constant κ 3% low and 37% (76 cases); Tauc gap 13% low and 23% (31 cases, and 1 with no value). Over amorphous materials of all sorts, they were 1% high and 2% for 50 bond lengths, and 1% high and 13% for 53 coordination numbers. No formation energy or thermal conductivity was compared.", "properties": {"density": {"bar": "met", "least_change_taken_as_resolved": "12%"}, "Young's modulus": {"bar": "missed, with an error in a change of 21% (23% among films), against a bar of 11% and 64% for predicting no change", "least_change_taken_as_resolved": "26%"}, "refractive index": {"bar": "missed, with an error in a change of 4.1% among films, against a bar of 3.5% and 19% for predicting no change", "least_change_taken_as_resolved": "7%"}, "dielectric constant κ": {"bar": "missed, with an error in a change of 37% (45% among films), against a bar of 15% and 90% for predicting no change", "least_change_taken_as_resolved": "57%"}, "Tauc gap": {"bar": "missed, with an error in a change of 23%, against a bar of 9% and 39% for predicting no change", "least_change_taken_as_resolved": "26%"}, "mean bond length": {"bar": "missed, with an error in a change of 2.7% among films, against a bar of 2% and 22% for predicting no change", "least_change_taken_as_resolved": "4%"}, "mean coordination number": {"bar": "missed, with an error in a change of 13% (15% among films), against a bar of 10% and 69% for predicting no change", "least_change_taken_as_resolved": "17%"}}}, "known_limit": "In the comparison with measurements, five of nine films with much La or Zr had a calculated κ of 1.6 to 1.8 times the measured one, though two of LaLuO₃ had a third too little. So a rise in κ that comes from adding either may not be real.", "atoms_in_the_cell": {"Al": 26, "N": 24, "O": 37, "Si": 3, "Zr": 14}, "density_g_per_cm3": 4.123, "youngs_modulus_gpa": 187.322, "mean_coordination": 4.953, "mean_bond_length_angstrom": 1.976, "formation_energy_ev_per_atom": -2.518, "static_dielectric_constant": 14.463, "refractive_index": 2.116, "tauc_gap_ev": 3.681, "bulk_modulus_gpa": 156.614, "shear_modulus_gpa": 72.011, "electronic_dielectric_constant": 4.291, "hse06_gap_between_levels_at_gamma_ev": 3.777, "failures": [], "structure_from_the_learned_potential": {"cubic_cell_side_angstrom": 10.63, "positions_angstrom": {"Al": [[7.263, 9.197, 6.555], [8.927, 8.281, 8.811], [10.029, 3.059, 9.92], [4.195, 7.891, 7.5], [4.979, 5.214, 7.838], [5.406, 7.756, 10.244], [2.005, 1.557, 8.577], [6.366, 1.013, 4.597], [3.126, 2.268, 0.664], [7.663, 5.369, 9.711], [2.379, 4.42, 9.37], [1.224, 2.615, 5.022], [0.253, 8.309, 2.616], [6.66, 5.019, 2.194], [2.443, 5.201, 6.345], [0.051, 6.278, 10.291], [3.183, 8.595, 3.227], [4.183, 6.573, 5.101], [3.631, 0.26, 4.33], [7.223, 6.322, 6.656], [9.164, 7.281, 4.483], [1.618, 0.57, 2.66], [10.245, 10.337, 0.494], [9.961, 1.49, 6.927], [1.144, 10.315, 5.787], [1.219, 8.826, 8.57]], "N": [[6.175, 1.482, 8.577], [9.593, 4.923, 9.5], [0.391, 7.705, 4.456], [6.426, 4.423, 8.715], [0.158, 10.126, 2.284], [10.403, 3.039, 6.066], [0.679, 5.8, 6.317], [3.656, 3.886, 10.523], [8.771, 9.292, 10.442], [1.704, 2.113, 1.711], [0.722, 8.866, 6.853], [3.083, 9.065, 8.658], [3.21, 10.186, 2.161], [8.933, 2.319, 8.259], [5.426, 6.253, 6.368], [8.806, 8.615, 3.175], [4.681, 1.517, 5.125], [9.617, 1.388, 0.07], [7.274, 4.129, 0.628], [1.799, 0.987, 4.499], [5.515, 9.242, 7.157], [2.905, 7.134, 6.349], [6.951, 1.31, 0.435], [7.767, 7.669, 5.57]], "O": [[5.067, 3.596, 6.724], [7.54, 2.192, 5.444], [2.585, 3.354, 5.891], [1.665, 4.877, 1.976], [2.771, 9.374, 4.782], [8.028, 6.805, 8.239], [6.475, 8.907, 1.776], [10.225, 7.1, 1.254], [0.591, 3.678, 3.709], [5.286, 10.2, 3.703], [1.162, 3.092, 9.108], [2.907, 5.423, 4.516], [2.961, 0.98, 9.994], [8.345, 9.681, 7.863], [3.184, 4.842, 7.91], [9.537, 5.571, 4.038], [6.923, 6.857, 10.599], [7.429, 3.763, 3.183], [9.491, 1.987, 3.288], [7.354, 10.176, 5.068], [10.568, 7.585, 9.063], [5.168, 9.667, 10.284], [1.978, 7.48, 2.484], [3.45, 1.59, 7.532], [8.168, 4.748, 6.352], [9.978, 0.256, 5.568], [1.002, 9.69, 10.186], [7.186, 6.592, 2.783], [4.688, 1.935, 1.329], [4.92, 5.136, 2.12], [0.896, 0.784, 7.482], [1.736, 5.832, 10.163], [7.239, 0.935, 2.951], [3.953, 7.603, 0.648], [10.124, 3.681, 1.173], [4.586, 7.598, 3.734], [4.81, 6.832, 8.856]], "Si": [[0.826, 3.442, 2.059], [1.217, 7.499, 6.059], [3.983, 2.514, 6.242]], "Zr": [[5.789, 2.999, 10.325], [6.544, 8.385, 3.803], [2.976, 9.442, 0.12], [3.369, 5.667, 1.142], [6.997, 2.888, 7.353], [8.209, 7.89, 1.283], [4.704, 10.595, 8.353], [1.042, 5.803, 3.779], [9.938, 4.632, 7.359], [8.254, 2.425, 1.597], [5.644, 0.172, 1.649], [8.046, 0.617, 9.469], [8.927, 3.613, 4.506], [9.091, 0.032, 3.79]]}}, "structure_relaxed_by_dft": {"cubic_cell_side_angstrom": 10.64, "positions_angstrom": {"Al": [[7.269, 9.204, 6.553], [8.939, 8.29, 8.813], [10.05, 3.05, 9.922], [4.191, 7.889, 7.507], [4.988, 5.206, 7.849], [5.417, 7.755, 10.241], [2.017, 1.562, 8.593], [6.366, 1.008, 4.6], [3.143, 2.269, 0.669], [7.674, 5.364, 9.724], [2.386, 4.431, 9.378], [1.219, 2.626, 5.026], [0.222, 8.314, 2.627], [6.644, 5.019, 2.209], [2.441, 5.206, 6.361], [0.052, 6.282, 10.298], [3.169, 8.601, 3.239], [4.181, 6.566, 5.11], [3.628, 0.269, 4.323], [7.229, 6.331, 6.656], [9.174, 7.287, 4.49], [1.606, 0.57, 2.655], [10.265, 10.345, 0.493], [9.983, 1.494, 6.938], [1.167, 10.322, 5.793], [1.229, 8.841, 8.584]], "N": [[6.189, 1.46, 8.572], [9.598, 4.915, 9.512], [0.389, 7.701, 4.466], [6.437, 4.419, 8.727], [0.142, 10.139, 2.288], [10.407, 3.051, 6.076], [0.671, 5.81, 6.347], [3.67, 3.895, 10.539], [8.789, 9.309, 10.453], [1.712, 2.116, 1.709], [0.724, 8.881, 6.866], [3.094, 9.076, 8.663], [3.192, 10.189, 2.17], [8.949, 2.32, 8.269], [5.429, 6.243, 6.369], [8.832, 8.606, 3.175], [4.682, 1.51, 5.142], [9.633, 1.389, 0.069], [7.261, 4.148, 0.638], [1.795, 0.993, 4.494], [5.519, 9.228, 7.144], [2.899, 7.137, 6.352], [6.967, 1.337, 0.429], [7.771, 7.681, 5.569]], "O": [[5.071, 3.591, 6.744], [7.538, 2.189, 5.442], [2.587, 3.363, 5.892], [1.651, 4.881, 1.964], [2.765, 9.396, 4.792], [8.045, 6.808, 8.236], [6.499, 8.929, 1.791], [10.235, 7.101, 1.252], [0.595, 3.68, 3.706], [5.291, 10.224, 3.703], [1.171, 3.098, 9.123], [2.897, 5.428, 4.517], [2.98, 0.991, 10.007], [8.344, 9.688, 7.868], [3.192, 4.845, 7.918], [9.539, 5.579, 4.039], [6.939, 6.867, 10.601], [7.431, 3.774, 3.193], [9.503, 1.995, 3.296], [7.364, 10.189, 5.071], [10.581, 7.601, 9.079], [5.193, 9.667, 10.286], [1.973, 7.474, 2.495], [3.454, 1.597, 7.542], [8.173, 4.759, 6.353], [9.997, 0.256, 5.577], [1.024, 9.707, 10.201], [7.169, 6.601, 2.779], [4.696, 1.934, 1.347], [4.9, 5.137, 2.14], [0.913, 0.799, 7.489], [1.741, 5.843, 10.17], [7.251, 0.941, 2.948], [3.966, 7.615, 0.644], [10.127, 3.675, 1.173], [4.577, 7.615, 3.753], [4.823, 6.829, 8.858]], "Si": [[0.824, 3.438, 2.056], [1.203, 7.508, 6.072], [3.983, 2.519, 6.249]], "Zr": [[5.792, 3.02, 10.342], [6.533, 8.382, 3.802], [3.005, 9.465, 0.123], [3.36, 5.689, 1.154], [7.001, 2.881, 7.357], [8.221, 7.897, 1.285], [4.717, 10.598, 8.326], [1.046, 5.802, 3.772], [9.94, 4.647, 7.381], [8.27, 2.445, 1.601], [5.679, 0.182, 1.643], [8.069, 0.607, 9.477], [8.928, 3.629, 4.519], [9.109, 0.041, 3.802]]}}, "run_times": ["melt and quench on the learned potential PET-MAD-S 1.6 (with VASP's single points, to correct its pressure), 6 runs (97 to 104 atoms): 5,590 to 6,799 s each on 4 vCPUs (AMD EPYC).", "r²SCAN+rVV10 relaxation in VASP, 6 runs (97 to 104 atoms): 190 to 548 s each on 16 vCPUs (AMD EPYC, Intel Xeon).", "r²SCAN response to a field in VASP, 4 runs (99 to 104 atoms): 505 to 2,165 s each on 16 vCPUs (AMD EPYC, Intel Xeon).", "r²SCAN+rVV10 force constants in VASP, 4 runs (99 to 104 atoms): 330 to 906 s each on 16 vCPUs (AMD EPYC).", "r²SCAN+rVV10 elastic constants in VASP, 6 runs (97 to 104 atoms): 503 to 933 s each on 16 vCPUs (AMD EPYC, Intel Xeon).", "HSE06 levels in VASP, 4 runs (99 to 104 atoms): 103 to 216 s each on 16 vCPUs (Intel Xeon).", "r²SCAN optical spectrum in VASP, 4 runs (99 to 104 atoms): 215 to 546 s each on 16 vCPUs (AMD EPYC, Intel Xeon)."]}